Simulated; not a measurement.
{"fragment": "CH2OH", "formula": "CH3O", "covered_by": "C6H6*, 2 in the cell, or 1.2 a nm²", "abbreviations": {"C6H6": "benzene, C6H6"}, "face": "Mo(321)", "about": "Part of a network of reactions for the thermal atomic layer deposition of Mo on itself. The slab was cut from the crystal at rev-vdW-DF2's lattice (a = 3.149 Å), and is 8.2 Å thick, with its lowest 45% of atoms held. It has narrow (110) terraces, between close-packed steps. In rev-vdW-DF2's tests of this slab with Cl, CO and an adatom, a finer k-mesh than the energies' moved an energy of adsorption by up to 0.02 eV (0.9%), a wider cell (where the site was the same) by 0.010 eV (0.5%), and more held layers by 0.007 eV (0.4%), where the percentages are of those energies' mean size.", "method": "Plane-wave PAW DFT in our DFT code. rev-vdW-DF2 made the structures and vibrations, from starts that learned potentials proposed, and r²SCAN+rVV10, optB88-vdW and RPBE are single points on those structures. optB88-vdW is close kin to rev-vdW-DF2, so their agreement shows little. RPBE has no dispersion, so it binds large fragments too weakly, to the slab and to each other. A star marks what is adsorbed. Energies are electronic, with no zero-point energy unless they say so. PET-MAD ran with D3 dispersion. The slab is Mo99, with its lowest 45 atoms held, in a cell of 1.67 nm² by 25 Å, with a dipole correction. Its k-mesh is 2×2 shifted for structures and 2×2 shifted for energies, which are extrapolated from a Gaussian smearing of 0.2 eV. Each energy had a search for lower electronic states. rev-vdW-DF2's also tested for a magnet, and the other methods have spin only where it found one. In a bond or a structure the slab's atoms are marked (s) and the layer's (l), and z is from the slab's highest atom under the layer alone. Atoms count as bonded within 1.22 times the sum of their covalent radii plus 0.1 Å, and hollows of different stacking aren't told apart. Wavenumbers are with the slab held still, so by the reduced mass the stretch of a bond to one of its atoms is too low, by up to about half where that atom is much the lighter. The layer is held still too, so the stretch of a heavy atom's bond to one of its light atoms can be several times too low. The layer's copies are spectators, and whatever the equation names is added to them. Every structure has that same count, which stay whole on the slab but are arranged anew, and its energy is taken against the layer alone, as its own search arranged it, which needn't be the lowest way. What is added can squeeze the spectators into the rest of a small cell, which can cost more than on a wide face at this coverage. Only a metal atom that is added, bare or in a complex, may bond to spectators, and not if one of its ligands is their like. Any other bond to one counts as another species, and so as another step. Whether such a layer would form, or last at a process's temperature, isn't tested here.", "the_layer_alone_in_rev-vdW-DF2": {"copies_by_their_bonds": {"C to 1 Mo (×2); C to 2 Mo (×4)": 2}}, "known_errors": ["Against 9 binding energies of H, O and small molecules on Ru, Rh and Ir, derived from measurements, the mean absolute error was 0.33 eV (29% of the mean size) in rev-vdW-DF2, 0.49 (43%) in r²SCAN+rVV10, 0.33 (29%) in optB88-vdW and 0.29 (25%) in RPBE. In rev-vdW-DF2, all of them were too strong. RPBE's error is mostly that of NH₃ and two alkanes, which it binds too weakly or not at all. In rev-vdW-DF2, 7 differences between them of over 0.2 eV (0.61 on average) were 25% off, and 100% had the right sign. So rev-vdW-DF2 missed our pass mark (0.2 eV and 25%, with differences under 50% off and 85% right in sign). Trends between faces are barely tested. No measured case had a halogen, a precursor or a large ligand, or was on Mo or a compound.", "That check is of clean faces. Among spectators only two values were checked, water's binding among O on Ru and CO's barrier to burning among O on Rh (with 0.44 of a layer, against the measured 0.5), and the mean absolute error was 0.18 eV (20% of the mean size) in rev-vdW-DF2, 0.33 (37%) in r²SCAN+rVV10, 0.18 (21%) in optB88-vdW and 0.27 (30%) in RPBE. These are too few for a pass.", "A lower arrangement may exist. A fragment that is no step's reactant has seldom had such a start.", "Of 161 random states and tops on covered faces, a search twice as long from another seed found one lower by over 0.1 eV for 29 (18%), by 1.12 eV at most, and only a higher one for 25. It found one for 1 of the 2 that had none.", "In 14 random cases with no spin in the narrower cells, VASP's r²SCAN+rVV10 gave the saddles' heights over their two ends within 0.008 eV of this program's on average (1.0% of their mean size), and 0.04 eV at worst."], "search": "The learned potential PET-MAD relaxed 65 starts, and then 32 changes to the lowest. Some were set aside, as a spectator broke up (3 starts); it bonded to a spectator (2 starts). Another learned potential relaxed the lowest again. DFT relaxed 4 of the proposed structures.", "reaction": "CH4(g) + H2O(g) → CH2OH* + 1.5 H2(g)", "its_energy_eV": {"covered": {"rev-vdW-DF2": 0.37, "r²SCAN+rVV10": 0.34, "optB88-vdW": 0.36, "RPBE": 1.11, "range": "0.77 eV, 141% of their mean size (0.03 eV without RPBE)", "signs": "agree"}, "clean": {"rev-vdW-DF2": 0.3, "r²SCAN+rVV10": 0.24, "optB88-vdW": 0.29, "RPBE": 0.98}}, "rise_from_the_clean_face_eV": {"rev-vdW-DF2": 0.08, "r²SCAN+rVV10": 0.1, "optB88-vdW": 0.08, "RPBE": 0.13, "range": "0.05 eV, of values near zero (0.02 eV without RPBE)", "signs": "agree"}, "in_rev-vdW-DF2": {"bonded": "C to 2 Mo; O to 1 Mo", "bonded_on_the_clean_face": "C to 2 Mo; O to 1 Mo", "bonds_to_the_slab_Å": {"C1–Mo(s)": [2.28, 2.37], "O4–Mo(s)": [2.25]}, "own_bonds_Å": {"C1–H2": 1.12, "C1–H3": 1.1, "C1–O4": 1.47, "O4–H5": 1.0}, "bader_charge_e": -0.48, "bader_charges_e": {"C1": -0.01, "H2": 0.01, "H3": 0.04, "O4": -1.05, "H5": 0.53}, "work_function_eV": {"the_layer_alone": 3.82, "with_it": 3.75}, "wavenumbers_cm-1": "94 104 161 276 357 505 625 855 1029 1093 1257 1368 2788 3018 3141", "to_the_nearest_spectators_Å": ["H2–H(l) 2.58", "O4–H(l) 3.35"], "structure_Å": "C1 0.00 0.00 1.81; H2 0.56 0.93 2.05; H3 0.20 -0.74 2.59; O4 -1.45 0.24 1.84; H5 -1.65 1.05 1.29; Mo(s) 1.41 0.31 -0.07; Mo(s) -0.99 -0.97 0.00; H(l) 0.72 3.46 1.54; H(l) -4.70 1.02 1.92"}, "notes": ["Some of the clean face's values are from a cell of another width."], "run_times": ["a search for a fragment's layers with the learned potential PET-MAD (207 atoms): 6,317 s on 16 vCPUs (AMD EPYC).", "anneals by molecular dynamics, and relaxations with a learned potential, and not DFT (123 atoms): 147 s on one shared H100.", "relaxations with a learned potential, and not DFT, 2 runs (123 to 128 atoms): 2 to 3 s each on one shared H100.", "rev-vdW-DF2 relaxation of a slab in our DFT code, 8 runs (123 to 128 atoms): 201 to 774 s each on 16 vCPUs (AMD EPYC, Intel Xeon).", "rev-vdW-DF2 single point on a slab in our DFT code, with a search for lower electronic states, 4 runs (123 to 128 atoms): 87 to 1,463 s each on 16 vCPUs (AMD EPYC, Intel Xeon).", "a search for a fragment's poses with the learned potential PET-MAD (104 atoms): 198 s on 16 vCPUs (AMD EPYC).", "a search for a fragment's poses among spectators with the learned potential PET-MAD (128 atoms): 380 s on 16 vCPUs (AMD EPYC).", "r²SCAN+rVV10 single point on a slab in our DFT code, with a search for lower electronic states, 2 runs (123 to 128 atoms): 324 to 345 s each on 16 vCPUs (Intel Xeon).", "optB88-vdW single point on a slab in our DFT code, with a search for lower electronic states, 2 runs (123 to 128 atoms): 110 to 144 s each on 16 vCPUs (AMD EPYC, Intel Xeon).", "RPBE single point on a slab in our DFT code, with a search for lower electronic states, 2 runs (123 to 128 atoms): 43 to 67 s each on 16 vCPUs (AMD EPYC).", "rev-vdW-DF2 force constants of an adsorbate by finite differences in our DFT code (128 atoms): 1,197 s on 16 vCPUs (AMD EPYC)."]}